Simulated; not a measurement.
{"formula": "Ru3Ir", "space_group": "Pmm2", "property": "Mössbauer parameters", "of": {"nucleus": "99Ru"}, "method": {"name": "r²SCAN", "program": "dft", "known_error": "In our tests its isomer shifts missed 11 measured ones by 0.06 mm/s on average, of a range of 1.9."}, "notes": ["The parameters are for atoms at rest. Velocities are for the γ ray of 89.4 keV. The coupling is eQVzz, for the excited level's tabulated quadrupole moment Q of +231 mb (Stone, IAEA, INDC(NDS)-0833, 2021). A site's number counts its element's sites in the structure's order.", "The isomer shift is against Ru metal, from the density at the nucleus by a straight line that is fitted to the measured shifts of 11 sites. Four of those are complex ions, which we calculated in salts of our own choice. We haven't compared this nucleus's calculated couplings with measured ones.", "Spin–orbit coupling is left out, which can move the gradients at and beside Ir. In our tests it moved some heavy elements' by next to nothing, and Bi's in Bi₂Se₃ by over half."], "caution": "The crystal's structure or ground state is in some doubt; see the notes after the results.", "values": {"sites": {"Ru1": {"isomer_shift_mm_per_s": -0.05, "quadrupole_coupling_mm_per_s": -0.03, "Vzz_1e21_V_per_m2": -0.41, "asymmetry": 0.09, "Vzz_axis": "along b"}, "Ru2": {"isomer_shift_mm_per_s": -0.05, "quadrupole_coupling_mm_per_s": -0.04, "Vzz_1e21_V_per_m2": -0.5, "asymmetry": 0.49, "Vzz_axis": "along b"}, "Ru3": {"isomer_shift_mm_per_s": -0.03, "quadrupole_coupling_mm_per_s": -0.05, "Vzz_1e21_V_per_m2": -0.65, "asymmetry": 0.23, "Vzz_axis": "along b"}}, "mean_isomer_shift_mm_per_s": -0.04}, "structure": {"cell": {"a": 2.711, "b": 4.287, "c": 4.7}, "sites": [["Ru", "1a", 0, 0, 0], ["Ru", "1b", 0, 0.5, 0.3311], ["Ru", "1c", 0.5, 0, 0.4965], ["Ir", "1d", 0.5, 0.5, 0.8314]], "relaxed_in": "r²SCAN", "starting_structure": "a calculated one from the Alexandria database"}, "ground_state": {"method": "r²SCAN", "program": "dft", "energy_above_hull_meV_per_atom": 12, "magnetic_order": "none"}, "notes_on_the_results": {"notes": ["By Löwdin's projections, Ru1's d orbitals hold 7.19 electrons, and dxy + dx²−y² − (dxz + dyz)/2 − dz² is +0.06, with z along the axis of Vzz; Ru2's d orbitals hold 7.19 electrons, and dxy + dx²−y² − (dxz + dyz)/2 − dz² is +0.02, with z along the axis of Vzz; Ru3's d orbitals hold 7.19 electrons, and dxy + dx²−y² − (dxz + dyz)/2 − dz² is +0.05, with z along the axis of Vzz. These counts move charge from anions to cations, so they compare only between sites with like neighbours, and to about 0.03 electron. A positive imbalance makes Vzz more positive, but uneven p orbitals, which aren't counted, often outweigh it.", "The remaining notes are on the crystal's structure and ground state.", "The crystal lies 12 meV per atom above another structure of this formula, one from the Materials Project in space group P6_3/mmc."]}, "run_times": {"this_property": ["r²SCAN single point with electric field gradients, 2 runs (4 atoms): 41 s (7,056 k-points) and 72 s (17,748 k-points) on 16 vCPUs (Intel Xeon).", "r²SCAN single point (4 atoms, 3,740 k-points): 2.1 min on 4 vCPUs (Intel Xeon).", "Together these used 39 vCPU-minutes."]}}